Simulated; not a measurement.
{"title": "Further dissociation, on bare cubic TaN(100), distorted: first InMe₃ dissociates at its bond to Me; and in this step the fragment gives Me to the face", "sort": "further dissociation", "process": "Steps of this sort occur in chemical vapour and atomic layer deposition. These molecules and this surface are one of many combinations that were calculated for comparison, and need not be a working process.", "equation": "InMe₂* → InMe* + Me*", "notation": "A star marks what is bound to the surface. Me is methyl.", "surface": "bare cubic TaN(100), distorted, carrying the product of InMe₃ → InMe₂* + Me*. Its In atom is bonded to no atom of the face's own", "molecules": ["InMe₃, trimethylindium (TMIn)"], "series": [{"series": "on several surfaces: first InMe₃ dissociates at its bond to Me; and in this step the fragment gives Me to the face", "what_changes": "the surface", "here": "bare cubic TaN(100), distorted"}, {"series": "on bare cubic TaN(100), distorted: first MMe₃ dissociates at its bond to Me; and in this step the fragment gives Me to the face", "what_changes": "the central atom M", "here": "In"}, {"series": "on bare cubic TaN(100), distorted: InMe₃ loses one Me after another, the first as it arrives from the gas", "what_changes": "the number of ligands already lost", "here": 1}], "method": {"slab": "The slab was cut from the bulk crystal, with 3 atomic layers. The lowest is held at the bulk's places. The best arrangements from annealing with the learned potential PET-MAD-S were at most 0.01 eV lower in DFT. The cell has r²SCAN+rVV10's own lattice constants. Real cubic TaN has vacancies. This perfect, thin slab distorts, which lifts one top N in four and lowers the energy by about 0.17 eV for each top Ta. That pattern is this cell's, not a measured one, and an adsorbate can change it. For this record DFT relaxed all but the 32 held atoms of the slab's 109 (InTa₄₈C₃H₉N₄₈), in a periodic cell of 12.41 by 12.41 Å at 90° (1.54 nm²) that is 22.5 Å high.", "dft": "Plane-wave PAW DFT in our DFT code, with a cutoff of 510 eV (around which the plane waves fade out), a 3×3 mesh of k-points centred on Γ, Gaussian smearing of 0.2 eV and a dipole correction. Structures were converged on r²SCAN+rVV10's own forces, to 0.03 eV/Å unless a doubt says otherwise, by our optimiser, in which a learned potential only chooses the next point. Each energy is then a single point with a search for lower electronic states, magnetic ones included. The values in rev-vdW-DF2 and RPBE are such single points on r²SCAN+rVV10's structures, and not those methods' own minima or saddles. RPBE has no dispersion term, so can put a state that dispersion binds, as it does a large adsorbed molecule, far too high.", "search": "Paths were searched with the potential PET-MAD (PET-MAD-S 1.6, learned from r²SCAN without spin), with D3(BJ) added. From 1 choice of reacting atoms it relaxed 195 poses with the bonds half made, tried to climb from 8 of them to saddles, and drove the bonds from 20 other starts, and found 20 paths, repeats included. A second learned potential made 120 further searches for saddles. The path that is given began as the second potential's proposal. 3 of the lowest paths were then tried in DFT. The record gives one that runs downhill from the gas if there is one, and otherwise the lowest, preferring those without side reactions. Each saddle has a negative curvature in DFT, and was followed down on both sides. A lower path, or another reaction altogether, may exist.", "warnings": "The optimiser's points go through the program's interface for dynamics, which can warn of a trajectory's energy whenever the search jumps to an unrelated structure. A real change of electronic state at a given structure shows against its single point, and is then listed as a doubt."}, "known_errors": ["This sort of step hasn't been checked against measurements. Where 17 of our saddles' energies from the gas were set against experiments, mostly for small molecules on silicon and metals, r²SCAN+rVV10 was off by 0.38 eV on average (70% of their mean size), and too low in 16. On the same structures the error was 0.30 eV (55%) in rev-vdW-DF2, 0.28 eV (51%) in RPBE.", "In 97 random steps of this kind, searched with one potential, a second search with twice the tries found a path more than 0.1 eV lower, or one with no barrier, in 16, where barriers averaged 0.9 eV. Three slower ones hadn't ended, and neither search can find a mechanism that wasn't among its routes.", "On our structures, mostly of non-metals, VASP's single points repeated 133 of r²SCAN+rVV10's barriers to 0.008 eV on average (1% of their mean size), and 159 reaction energies to 0.012 eV (1%). A finer k-mesh moved such values by under 0.01 eV on average (under 1%), and by 0.17 eV at most.", "This face's energies depend on the slab's thickness. Molecules and reactions weren't tested so. ", "Energies are electronic ones, extrapolated to no smearing, with no zero-point, thermal or entropy terms and no spin–orbit coupling. They hold for this slab and coverage, and the slab's size wasn't varied for this case."], "doubts": ["Some of these results are doubtful; see the notes after them."], "reacting_bonds": {"site_and_mechanism": "towards a Ta atom bonded to five N (as the search began, since a pair that it drew together doesn't meet on the path)", "bonds_to_break": ["In97–C102"], "pairs_that_the_search_drew_together": ["C102–Ta80"]}, "outcome": "One saddle was found on the path.", "values": [{"quantity": "barrier, for a later part of the step", "definition": "The energy of the saddle less that of the path's start.", "eV": null, "withheld_because": ["What the step parts has already parted in the path's start, and lies closer again at the saddle. So the path doesn't climb from the step's reactant, and that saddle may be a later rearrangement's."]}, {"quantity": "reverse barrier, for a part of the step", "definition": "The energy of the saddle less that of the path's end.", "eV": null, "withheld_because": ["What the step parts has already parted in the path's start, and lies closer again at the saddle. So the path doesn't climb from the step's reactant, and that saddle may be a later rearrangement's."]}, {"quantity": "reaction energy", "definition": "The energy of the path's end less that of the surface before the step. It's negative where the step releases energy. The product is the minimum in which this path ends, and may not be the lowest.", "eV": null, "withheld_because": ["The In atom had only one Me left on the prepared surface, and has none in the product, so this isn't the equation's energy."]}, {"quantity": "reaction energy to the lowest product found", "definition": "The same equation's energy, to the lowest product of a separate search over sites and conformers, which a learned potential proposed and DFT relaxed. No path to that product was calculated. Its route or site, before it relaxed: towards a Ta atom bonded to five N. In it Ta80 is bonded to N91, C102, N92, N95, N96 and N64; In97 is bonded to N88, Ta69, Ta76, Ta73 and Ta72; C102 is bonded to H103, H104, H105 and Ta80.", "eV": null, "withheld_because": ["The In atom had only one Me left on the prepared surface, and has none in the product, so this isn't the equation's energy."]}], "notes": ["The first search's path had its top at +0.01 eV from the surface before the step in r²SCAN+rVV10, and a saddle at which none of the step's bonds was clearly changing. So the search was repeated from another seed. That gave a path whose saddles and end reach +0.01 eV, and whose last energy, with any further reactions, is -0.70 eV. It was less sound or not clearly better, so this record gives the first. The first's last energy is -0.70 eV.", "No rate is given, since the barrier or the vibrations that were calculated don't support one.", "rev-vdW-DF2's values are less sure, since the program warned of the surface before the step (density in vacuum).", "In rev-vdW-DF2 the atoms' moments differ much from r²SCAN+rVV10's in the surface before the step, the path's start, the saddle and the path's end.", "RPBE's values are less sure, since the program warned of the surface before the step (density in vacuum).", "In RPBE the atoms' moments differ much from r²SCAN+rVV10's in the surface before the step and the saddle."], "states": {"about": "All of these are r²SCAN+rVV10's, unless a key names another method. An atom's number is its place in the cell, and a bonded neighbour is any atom within about 1.3 times the sum of the covalent radii, which at a saddle can be a mere contact. Energies count from the surface before the step, with any arriving gas far away. An imaginary wavenumber is from DFT's curvature along a direction that the optimiser's model gave, so its size is a lower limit. Stiff vibrations are the harmonic ones above 1300 cm⁻¹, of the atoms around the reacting bonds alone. Atoms' moments are Hirshfeld's. A d band's centre is taken from 10 eV below the Fermi level to 5 eV above. The dipole is the whole cell's, and is positive where its positive end is on top.", "in_order": [{"state": "the surface before the step", "is": "a minimum", "energy_eV": 0.0, "lengths_Å": {"In97–C102": 2.16, "C102–Ta80": 4.96}, "stiff_vibrations_per_cm": [1440, 1443, 3032, 3120, 3121], "bonded_neighbours_Å": {"Ta80": "N95 2.23, N96 2.24, N91 2.24, N92 2.29, N64 2.30, In97 2.80", "In97": "C102 2.16, Ta80 2.80", "C102": "H105 1.09, H103 1.09, H104 1.09, In97 2.16"}, "bader_charges_e": {"Ta80": 1.71, "In97": 0.67, "C102": -0.39}, "moments_muB": {"cell": 1.11, "Ta80": 0.0, "In97": 0.0, "C102": 0.0}, "work_function_eV": 3.34, "d_band_centres_from_the_fermi_level_eV": {"Ta80": 0.03}, "dipole_e_Å": 0.34}, {"state": "the path's start", "is": "a minimum", "energy_eV": -0.72, "lengths_Å": {"In97–C102": 3.51, "C102–Ta80": 5.02}, "stiff_vibrations_per_cm": [1420, 1429, 2943, 3020, 3056], "bonded_neighbours_Å": {"Ta80": "N91 2.13, N95 2.15, N64 2.19, N92 2.24, N96 2.41, In97 2.95", "In97": "Ta80 2.95, Ta77 2.96", "C102": "H105 1.10, H104 1.10, H103 1.10, Ta73 2.21"}, "bader_charges_e": {"Ta80": 1.71, "In97": 0.2, "C102": -0.43}, "moments_muB": {"cell": 0.39, "Ta80": -0.02, "In97": -0.03, "C102": 0.0}, "work_function_eV": 3.74, "dipole_e_Å": 0.02, "other_bonds_since_the_reactants": "Ta73–C102 and Ta77–In97 formed"}, {"state": "the saddle", "is": "a saddle", "energy_eV": 0.01, "lengths_Å": {"In97–C102": 2.19, "C102–Ta80": 4.8}, "imaginary_wavenumber_per_cm": 46, "stiff_vibrations_per_cm": [1440, 1442, 3021, 3113, 3127], "bonded_neighbours_Å": {"Ta80": "N91 2.18, N95 2.19, N92 2.24, N64 2.25, N96 2.38", "In97": "C102 2.19, N92 2.46", "C102": "H105 1.09, H103 1.09, H104 1.09, In97 2.19"}, "bader_charges_e": {"Ta80": 1.7, "In97": 0.33, "C102": -0.37}, "moments_muB": {"cell": 1.16, "Ta80": 0.01, "In97": 0.03, "C102": 0.0}, "work_function_eV": 3.75, "dipole_e_Å": 0.03, "other_bonds_since_the_reactants": "N92–In97 formed"}, {"state": "the path's end", "is": "a minimum", "energy_eV": -0.7, "lengths_Å": {"In97–C102": 3.43, "C102–Ta80": 3.93}, "stiff_vibrations_per_cm": [1420, 1429, 2941, 3020, 3054], "bonded_neighbours_Å": {"Ta80": "N64 2.12, N91 2.17, N95 2.19, N92 2.20, N96 2.33", "In97": "Ta73 2.95, Ta76 2.97", "C102": "H104 1.10, H103 1.10, H105 1.10, Ta77 2.21"}, "bader_charges_e": {"Ta80": 1.84, "In97": 0.17, "C102": -0.43}, "moments_muB": {"cell": -0.3, "Ta80": -0.06, "In97": 0.01, "C102": 0.0}, "work_function_eV": 3.76, "dipole_e_Å": 0.07, "other_bonds_since_the_reactants": "Ta73–In97, Ta76–In97 and Ta77–C102 formed, and Ta80–In97 parted"}]}, "structures": {"about": "Positions in Å of the reacting groups and the atoms that hold them, with the vacuum along +z. The slab is periodic in its plane, so two bonded atoms may be printed a cell apart. The minima and saddles are r²SCAN+rVV10's.", "the path's start": "N64 1.72 1.58 8.11; Ta73 -1.64 4.70 10.43; Ta76 -1.50 1.45 10.22; Ta77 1.67 4.82 10.29; Ta80 1.43 1.39 10.27; N91 -0.06 -0.09 10.63; N92 -0.01 3.10 10.33; N95 3.10 0.04 10.52; N96 3.12 3.11 10.32; In97 1.50 3.09 12.68; C102 -1.71 4.52 12.63; H103 -1.34 3.53 12.95; H104 -2.72 4.62 13.05; H105 -1.08 5.28 13.12", "the saddle": "N64 1.73 1.55 8.10; Ta73 -1.66 4.75 10.25; Ta76 -1.44 1.45 10.34; Ta77 1.68 4.76 10.24; Ta80 1.42 1.45 10.32; N91 -0.03 -0.16 10.57; N92 0.01 3.19 10.26; N95 3.09 0.06 10.52; N96 3.12 3.12 10.33; In97 -0.04 2.61 12.65; C102 0.19 4.37 13.94; H103 -0.62 4.39 14.67; H104 0.16 5.27 13.34; H105 1.15 4.32 14.46", "the path's end": "N64 1.75 1.55 8.12; Ta73 -1.66 4.82 10.27; Ta76 -1.46 1.39 10.29; Ta77 1.65 4.72 10.43; Ta80 1.46 1.45 10.22; N91 -0.01 -0.10 10.64; N92 0.01 3.10 10.34; N95 3.11 0.04 10.51; N96 3.12 3.08 10.32; In97 -1.42 3.13 12.68; C102 1.72 4.53 12.63; H103 1.04 5.25 13.11; H104 2.71 4.69 13.06; H105 1.41 3.52 12.95"}, "notes_on_the_results": {"doubts": ["On the prepared surface one Me had left the In atom, which the equations don't show.", "At the path's start In97–C102 parted already. No saddle was located for that, and one may lie higher.", "At the saddle none of the step's own bonds is clearly forming or breaking: each is either well beyond a bond's length or little changed by the unstable mode, in which In97 moves most. So it's either a very loose saddle or that of another motion on the way, such as a group's turning. Values that rest on it are this path's, and a better path may lie lower.", "The barrier counts from the path's start, in which a bond has already changed, and which lies 0.72 eV below the surface from which the reaction energy counts.", "The program warned of the electronic state or energy of the surface before the step (density in vacuum).", "The program warned of the electronic state or energy of the path's end (unconfirmed state)."]}, "run_times": ["search for the lowest product with the learned potential PET-MAD and D3(BJ), 2 runs (109 atoms): 459 to 606 s each on 16 vCPUs (AMD EPYC).", "first guesses at the step's saddles with the learned potential PET-MAD and D3(BJ), 3 runs (109 atoms): 468 to 625 s each on 16 vCPUs (AMD EPYC).", "relaxations with a learned potential, and not DFT, 2 runs (109 atoms): 34 to 43 s each on one shared H100.", "checks of the proposed structures with the learned potential PET-MAD and D3(BJ), 4 runs (109 atoms): 32 to 187 s each on 8 vCPUs (AMD EPYC, Intel Xeon).", "r²SCAN+rVV10 relaxation in our DFT code, with the learned potential PET-MAD choosing the steps (96 atoms): 618 s on 16 vCPUs (AMD EPYC).", "a run of our DFT code that needed more memory (96 atoms): 10,564 s on 16 vCPUs (AMD EPYC).", "r²SCAN+rVV10 single point in our DFT code, with a search for lower electronic states, 17 runs (96 to 109 atoms): 1,432 to 6,910 s each on 32 vCPUs (AMD EPYC, Intel Xeon, Intel Xeon 6975P-C).", "r²SCAN+rVV10 relaxation of a molecule in our DFT code, with the learned potential PET-MAD choosing the steps (13 atoms): 16 s on 8 vCPUs (AMD EPYC).", "r²SCAN+rVV10 single point of a molecule in our DFT code, with a search for lower electronic states (13 atoms): 22 s on 8 vCPUs (AMD EPYC).", "r²SCAN+rVV10 relaxation in our DFT code, with the learned potential PET-MAD choosing the steps, 10 runs (109 atoms): 1,360 to 9,126 s each on 32 vCPUs (AMD EPYC, Intel Xeon).", "search for the step's paths with the learned potential PET-MAD and D3(BJ), 2 runs (109 atoms): 4,294 to 5,373 s each on 16 vCPUs (AMD EPYC).", "searches for saddles and their ends with a learned potential, and not DFT, 6 runs (109 atoms): 4 to 457 s each on one shared H100.", "turning groups about their bonds, with no energies, 2 runs: 2 to 3 s each on 4 vCPUs (AMD EPYC, Intel Xeon).", "r²SCAN+rVV10 search for saddles and their ends in our DFT code, with the learned potential PET-MAD choosing the steps, 2 runs (109 atoms): 25,327 to 26,939 s each on 32 vCPUs (AMD EPYC).", "rev-vdW-DF2 single point in our DFT code, with a search for lower electronic states, 2 runs (109 atoms): 539 to 855 s each on 32 vCPUs (AMD EPYC 9755, Intel Xeon).", "RPBE single point in our DFT code, with a search for lower electronic states, 2 runs (109 atoms): 1,209 to 2,350 s each on 32 vCPUs (AMD EPYC 9755, Intel Xeon).", "rev-vdW-DF2 single points on 3 structures in our DFT code, with a search for lower electronic states, 2 runs (109 atoms): 1,506 to 2,032 s each on 32 vCPUs (AMD EPYC).", "RPBE single points on 3 structures in our DFT code, with a search for lower electronic states, 2 runs (109 atoms): 3,150 to 5,263 s each on 32 vCPUs (AMD EPYC, AMD EPYC 9755).", "r²SCAN+rVV10 force constants by finite differences in our DFT code, 7 runs (109 atoms): 5,109 to 9,080 s each on 32 vCPUs (AMD EPYC, Intel Xeon)."]}